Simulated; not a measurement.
{"property": "capture of carriers at a defect's level", "host": "bixbyite In₂O₃", "formula": "In2O3", "space_group": "Ia-3", "defect": "Ga on a site of In next to a vacancy of In", "symbol": "Ga_In–v_In", "level": "(+2/+1)", "lies_on": "site 2 of In's 2 kinds (6 O at a mean 2.19 Å in the crystal) and site 2 of In's 2 kinds (6 O at a mean 2.19 Å in the crystal)", "series": ["Capture at the levels of Ga_In–v_In in bixbyite In₂O₃", "Capture at the (+2/+1) level of Ga_In in bixbyite In₂O₃, alone and with a neighbouring defect", "Capture at the (+2/+1) level of v_In in bixbyite In₂O₃, alone and with a neighbouring defect"], "method": "Every value is calculated by DFT, and not measured, in our plane-wave PAW DFT code. Each is under its method's name: the screened hybrid HSE06; DD-r²SCAN, which is r²SCAN with a share of 1/ε∞ = 0.232 of unscreened exact exchange; the middle-range hybrid HISS; or plain r²SCAN, whose gap is too narrow. The cell has 160 sites, on r²SCAN's lattice, with one mean-value k-point and smooth cutoffs centred on 510 eV (HSE06 and HISS) and 540 eV (DD-r²SCAN and r²SCAN). Each charge's start came from a search of many sites, shapes and spins in r²SCAN and HSE06, on an earlier build. HSE06 relaxed those starts. To find two states that a downhill path joins, one charge's structure is then given the other charge and relaxed. Each method relaxed both states at those spins, and followed each along the line through the minima, with closed shells kept unpolarised. Lower electronic states were searched for at both minima's structures, and not at the other points. The points take a looser SCF tolerance than the default, which moved a test's energy by under 0.2 meV. Where the carrier leaves its orbital on the defect, the difference of the two curves is extended as a straight line. Levels have Kumagai and Oba's correction (Phys. Rev. B 89, 195205), and count from that method's own band edges. The ions beyond the cell are added, as a second vibration that a point charge displaces, to the relaxation energies, Huang–Rhys factors, light, barriers and cross-sections. Cross-sections follow Alkauskas, Yan and Van de Walle (Phys. Rev. B 90, 075202), on each method's anharmonic curves. All take HSE06's electron–phonon coupling with the bands within 26 meV of the edge, uncorrected for the cell's charge, and a point charge's Sommerfeld factor at HSE06's harmonic mean mass. That analysis is by our own code. There is no spin–orbit coupling, dispersion term, vibrational entropy or narrowing of the gap by vibrations.", "lab_check": {"result": "This kind missed most of the marks that were set before it was compared with measurements. Only its levels passed. The figures are HSE06's, mostly for Si, Ge and GaN, and no gate oxide or silicon nitride was checked.", "levels": "Passed in HSE06 and DD-r²SCAN, and missed in the other two. 55 of 57 were found, and missed by 0.13 eV on average (10% of the gap), and by up to 0.67. DD-r²SCAN's missed by 0.13, HISS's by 0.18 and r²SCAN's by 0.28. Differences within a host missed by 0.14 eV, which is 90% of their mean size, though those over 0.2 eV had the right sign in 93% of pairs. The only three in oxides (Ga₂O₃ and ZnO) were all about 0.4 eV too shallow (34 to 71% of their depth). HSE06's gaps of GaN and AlN are 8% too narrow, and the other hybrids' 5 to 16% too wide. Oxides' gaps may be further off.", "relaxation_energies": "Missed. 20 were too large by 0.17 eV on average (53% of the measured mean), as an offset and not a factor, and the other hybrids' were larger still. In GaN about 0.07 eV of that comes from how the measured ones are defined. Changes within a host were good to 28%, and those over 0.1 eV had the right sign in 96% of pairs. Ten phonon energies were 37% too low, largely as they leave out the ions beyond the cell.", "light": "Missed. All 16 energies were too low, by 0.45 eV on average (17%; DD-r²SCAN's missed by 12% and HISS's by 11%) and by up to 1.3 in ZnO, though changes over 0.2 eV within a host all had the right sign. Ten widths in GaN were within 11% on average, but their order was unreliable.", "cross_sections": "Missed badly. 30 of 44 got a value. The 16 that release under three times their relaxation energy were off by a median factor of 10, and by up to 10⁵. The other 14 were off by a median factor of about 6,000, and by up to 10¹⁰ or more, nearly all too low, as were all 7 at attractive centres.", "barriers": "Missed. The cross-sections' own had a value for only 11, which missed by 0.02 eV on average, or as much as their size. Of the 16 classical barriers on the curves, 8 were under 0.1 eV, and the rest were 0.12 to 2.3 eV. So a high barrier or a small cross-section here doesn't show that the real capture is slow."}, "known_error": "A random sample, of 69 levels of 25 defects, was repeated in HSE06 in a cell about twice as large, at one k-point. In gaps over 2 eV the levels moved by 0.3% of the gap on average, the relaxation energies by 1.5% of their mean and the barriers by 5% of theirs. In narrower gaps those were 1.3%, 7% and 27%, the last mostly in a few cases. Cross-sections typically moved under twofold, but at worst by over 10⁵ (in Ge). By the later, fuller set of those repeats, about one in nine distances between the minima, and one in seven Huang–Rhys factors, moved by 10% or more. Searching 26 crossings in all coordinates changed their barriers by about 20% of their mean, and lowered 5 by over 0.1 eV. In a small cell, VASP's HSE06 repeated 172 sums of the two relaxation energies to 0.3% of their mean in the wider gaps, and to 0.5% in the narrower. In one more it ended in another electronic state, and was 55% higher. A barrier that rests on an extended curve is rough. Searching 61 defects again, with three times the random moves, found a lower state at 7 of their 183 stable charges (4%).", "definitions": "Q is the mass-weighted distance along the straight line from the higher charge's minimum (x = 0) to the lower's (x = 1). A charge's relaxation energy is its energy at the other's structure above its own minimum. Its phonon energy is from the cell's curvature along Q about that minimum, and its Huang–Rhys factor counts the phonons in its relaxation. A barrier on the curves is the least classical energy at which the two states meet, with the carrier at its band's edge. Tunnelling or a crossing off the line can make a real activation energy far lower, and a repulsive centre's field adds to it. Marcus's is (released − λ)²/4λ, for the mean relaxation energy λ, where the two are within twofold. A capture is inverted if it releases more than the final charge's relaxation energy. Light's energies are vertical ones, between the level and that band's edge. They're given where they lie in the gap and both charges keep the carrier on the defect, and don't show that it glows. A width is at half height, for a Gaussian. It takes one vibration along the line for all those in the cell, and so is narrower than they would give wherever soft and stiff ones both take part. A cross-section is for direct capture by many phonons alone, into one final structure, and is the coefficient over √(3kT/m), with the density-of-states mass. It leaves out capture through excited or hydrogen-like states, other vibrations, Auger capture and light, so a real one can be far larger. The carrier is taken to be in its band, though many oxides trap holes by themselves. A host's atom between the sites, with an empty site beside it, has sometimes just swung aside by about 1 Å, with its bonds whole. A small v is a vacancy.", "notes_with_values_in_HSE06_unless_they_name_another_method": ["In this host HSE06 traps a hole with no defect, about 0.12 eV from its band's edge. So a defect binds one only by as much as its level is deeper than that.", "Some of these results are doubtful; see the notes after them."], "band_gap_eV": {"HSE06": 2.6, "DD-r²SCAN": 3.52, "HISS": 3.55, "r²SCAN": 1.67}, "level_above_valence_band_eV": {"HSE06": 0.57, "DD-r²SCAN": 1.1, "HISS": 1.11, "r²SCAN": 0.18}, "distance_between_the_minima_u½Å": {"HSE06": 2.92, "DD-r²SCAN": 3.01, "HISS": 3.08, "r²SCAN": 4.09}, "longest_move_of_an_atom_Å": {"HSE06": 0.17, "DD-r²SCAN": 0.17, "HISS": 0.17, "r²SCAN": 0.51}, "part_of_each_relaxation_energy_from_ions_beyond_the_cell_eV": 0.22, "states": [{"charge": 2, "net_spin_μB": 3, "structure_in_HSE06": "One Ga lies on a 6-fold site of In, with 5 O at 1.89 to 2.11 Å. A 6-fold site of In is empty, 3.51 Å from the Ga. Of the host's other atoms, these have drawn together: O–O from 2.96 to 1.30 Å. Of the host's other atoms, these have drawn apart: In–O from 2.23 to 3.11 Å.", "relaxation_is_a_rough_one_from_an_extended_curve_in": "r²SCAN", "relaxation_energy_eV": {"HSE06": 0.88, "DD-r²SCAN": 1.07, "HISS": 1.2, "r²SCAN": 0.75}, "phonon_energy_meV": {"HSE06": 27, "DD-r²SCAN": 28, "HISS": 29, "r²SCAN": 22}, "Huang_Rhys_factor": {"HSE06": 28.0, "DD-r²SCAN": 34.0, "HISS": 37.0, "r²SCAN": 27.0}}, {"charge": 1, "net_spin_μB": 2, "structure_in_HSE06": "One Ga lies on a 6-fold site of In, with 5 O at 1.90 to 2.11 Å. A 6-fold site of In is empty, 3.51 Å from the Ga. Of the host's other atoms, these have drawn together: O–O from 2.96 to 1.30 Å. Of the host's other atoms, these have drawn apart: In–O from 2.23 to 3.12 Å.", "relaxation_energy_eV": {"HSE06": 1.08, "DD-r²SCAN": 1.17, "HISS": 1.26, "r²SCAN": 0.24}, "phonon_energy_meV": {"HSE06": 31, "DD-r²SCAN": 31, "HISS": 32, "r²SCAN": 23}, "Huang_Rhys_factor": {"HSE06": 31.0, "DD-r²SCAN": 34.0, "HISS": 36.0, "r²SCAN": 4.1}}], "electron_capture": {"reaction": "Ga_In–v_In(+2) + e⁻ → Ga_In–v_In(+1)", "centre": "attractive", "energy_released_eV": {"HSE06": 2.04, "DD-r²SCAN": 2.42, "HISS": 2.44, "r²SCAN": 1.49}, "barrier_rests_on_an_extended_curve_in": "HSE06, DD-r²SCAN and HISS", "Marcus's_barrier_eV": {"HSE06": 0.29, "DD-r²SCAN": 0.37, "HISS": 0.3}, "emitted_light_eV": {"HSE06": 0.96, "DD-r²SCAN": 1.24, "HISS": 1.17, "r²SCAN": 1.25}, "its_width_at_0_K_eV": {"DD-r²SCAN": 0.49, "HISS": 0.5, "r²SCAN": 0.3}, "absorbed_light_that_frees_the_carrier_eV": {"DD-r²SCAN": 3.49}, "doubts_on_the_cross_section": "The coupling was taken at a minimum beyond the stretch over which the curves follow one orbital, so it may be another orbital's. An attractive centre often captures much faster through its hydrogen-like states.", "direct_multiphonon_cross_section_at_300_K_cm²": {"HSE06": 7.3e-17, "DD-r²SCAN": 2.4e-18, "HISS": 7.4e-18}, "its_range_among_the_hybrids_in_decades": 1.5, "in_HSE06": {"coupling_eV_per_u½Å": 0.0088, "coupling_taken_at": "Ga_In–v_In(+1)", "Sommerfeld_factor_at_300_K": 14.0, "coefficient_at_300_K_cm³_per_s": 1.8e-09, "cross_section_cm²": {"150 K": 2.2e-17, "450 K": 1.7e-16}, "its_activation_energy_near_300_K_eV": 0.06}}, "hole_capture": {"reaction": "Ga_In–v_In(+1) + h⁺ → Ga_In–v_In(+2)", "centre": "repulsive", "energy_released_eV": {"HSE06": 0.57, "DD-r²SCAN": 1.1, "HISS": 1.11, "r²SCAN": 0.18}, "barrier_rests_on_an_extended_curve_in": "HSE06", "barrier_on_the_curves_eV": {"HSE06": 0.04, "DD-r²SCAN": 0.0, "HISS": 0.0, "r²SCAN": 0.05}, "Marcus's_barrier_eV": {"HSE06": 0.04, "DD-r²SCAN": 0.0, "HISS": 0.0}, "absorbed_light_that_frees_the_carrier_eV": {"HSE06": 1.64, "DD-r²SCAN": 2.28, "HISS": 2.37, "r²SCAN": 0.42}, "doubts_on_the_cross_section": "In HSE06 the curves cross close to the minimum at which the coupling was taken, where a coupling that is linear in the move vanishes, so the cross-section may be off tenfold or more, mostly by being too small. The coupling was taken at a minimum beyond the stretch over which the curves follow one orbital, so it may be another orbital's. A point charge overstates the repulsion of so heavy or weakly screened a carrier.", "direct_multiphonon_cross_section_at_300_K_cm²": {"HSE06": 6.2e-22}, "in_HSE06": {"coupling_eV_per_u½Å": 0.02, "coupling_taken_at": "Ga_In–v_In(+1)", "Sommerfeld_factor_at_300_K": 3.1e-06, "coefficient_at_300_K_cm³_per_s": 3.2e-15, "cross_section_cm²": {"150 K": 7.1e-24, "450 K": 5e-21}, "its_activation_energy_near_300_K_eV": 0.15}}, "agreement_between_methods": {"the_level_lies": {"in the gap's lower half": "HSE06, DD-r²SCAN, HISS and r²SCAN"}, "the_lower_barrier_on_the_curves_is": {"the hole's": "HSE06, DD-r²SCAN, HISS and r²SCAN"}, "the_electron's_capture_is": {"inverted": "HSE06, DD-r²SCAN, HISS and r²SCAN"}, "the_hole's_capture_is": {"not inverted": "HSE06, HISS and r²SCAN", "inverted": "DD-r²SCAN"}, "range_of_λ_among_the_hybrids_as_percent_of_its_mean": 23}, "atoms_in_HSE06": {"orbital_that_takes_the_carrier": "By Löwdin's projections at x = 0.5 and one k-point, which can make like atoms differ, it has 78% on O10 (mostly p), and 3% on the half of the atoms that is furthest from the defect.", "bonds_and_near_distances_that_change_most_Å_from_+2_to_+1": ["In2–O10 2.282 → 2.104", "In3–O10 2.173 → 2.043", "In1–O10 2.175 → 2.061", "In1–O11 2.135 → 2.221", "O4–O10 3.048 → 3.131", "O8–O4 4.035 → 4.115", "In2–O13 2.122 → 2.184", "In3–O12 2.175 → 2.236", "O8–O1 3.865 → 3.923"], "shortest_distances_between_a_vacancy's_neighbours_Å": ["O–O 1.30 → 1.30 (2.96 in the perfect crystal)", "O–O 2.95 → 2.96 (2.83 in the perfect crystal)", "O–O 3.07 → 3.06 (2.81 in the perfect crystal)", "O–O 3.05 → 3.13 (2.83 in the perfect crystal)", "O–O 3.15 → 3.17 (2.81 in the perfect crystal)", "O–O 3.17 → 3.19 (2.81 in the perfect crystal)"], "columns": "atom | place at x = 0, in Å from the defect's middle | move to x = 1, in Å | moments at x = 0 and 1, in μB | Bader charges likewise", "nearest_atoms": ["Ga1 | 0.10 -1.15 1.32 | 0.01 -0.01 0.00 | 0.00 0.00 | 1.97 1.97", "O1 | 1.64 0.76 -0.88 | 0.02 -0.02 -0.01 | 0.48 0.48 | -0.38 -0.38", "O2 | 1.66 1.63 -1.84 | 0.01 -0.02 -0.01 | 0.45 0.45 | -0.41 -0.41", "O3 | -0.81 -2.57 2.18 | 0.00 -0.01 0.00 | 0.00 0.00 | -1.33 -1.33", "O4 | -1.15 -0.44 0.04 | 0.01 -0.04 0.01 | 0.03 0.01 | -1.29 -1.30", "O5 | 1.30 -2.32 0.25 | 0.01 -0.01 0.00 | 0.00 0.00 | -1.31 -1.31", "O6 | 1.64 -0.31 2.30 | 0.02 -0.03 0.00 | 0.00 0.00 | -1.31 -1.31", "O7 | -0.96 0.10 2.65 | 0.03 0.00 0.00 | 0.00 0.00 | -1.31 -1.31", "O8 | -1.29 2.63 -2.57 | -0.02 0.01 -0.05 | 0.04 0.04 | -1.26 -1.26", "O9 | -0.98 -0.26 -3.10 | 0.00 -0.01 -0.01 | 0.86 0.85 | -0.74 -0.75", "O10 | -0.99 2.57 0.48 | -0.01 0.05 -0.06 | 0.86 0.00 | -0.73 -1.28", "In1 | -2.31 0.99 1.18 | 0.12 0.11 -0.03 | 0.01 0.00 | 1.98 1.98", "In2 | -2.30 3.66 -1.04 | 0.07 -0.04 0.07 | 0.01 0.00 | 1.98 1.98", "In3 | 0.30 4.13 1.26 | -0.09 -0.09 -0.03 | 0.01 0.00 | 1.98 1.98", "O11 | -3.75 -0.22 2.21 | 0.05 0.03 -0.04 | 0.00 0.00 | -1.31 -1.31", "O12 | 1.84 4.84 -0.09 | -0.02 -0.01 0.00 | 0.00 0.00 | -1.31 -1.31", "O13 | -3.28 4.81 -2.53 | 0.03 -0.02 0.03 | 0.00 0.00 | -1.31 -1.31"]}, "curves_in_HSE06": {"columns": "x | Q in u½Å | the cell's energy in eV above its own minimum, of Ga_In–v_In(+2) | of Ga_In–v_In(+1). Brackets mark a point that the curve leaves out, as one charge's electrons are changing their state there or before it, and a dash one that wasn't obtained.", "points": ["-1.93 | -5.66 | 2.589 | (3.501)", "-1.40 | -4.10 | 1.390 | (2.285)", "-0.91 | -2.65 | 0.593 | (1.473)", "-0.43 | -1.27 | 0.139 | (1.007)", "0.00 | 0.00 | 0.000 | (0.856)", "0.25 | 0.73 | 0.047 | 0.507", "0.50 | 1.46 | 0.185 | 0.232", "0.75 | 2.19 | 0.403 | 0.060", "1.00 | 2.92 | (0.659) | 0.000", "1.39 | 4.05 | (0.961) | 0.152", "1.76 | 5.15 | – | 0.617", "2.13 | 6.22 | – | 1.418", "2.50 | 7.31 | – | 2.622"]}, "host_crystal": {"primitive_cell_Å": ["5.0785 5.0785 5.0785", "5.0785 -5.0785 -5.0785", "-5.0785 5.0785 -5.0785"], "supercell_matrix": [[-1, 1, 0], [-1, -1, -2], [-1, -2, -1]], "nearest_image_Å": 14.4, "means_over_directions_in_r²SCAN": {"optical_permittivity": 4.31, "static_permittivity": 10.5, "mean_longitudinal_optical_phonon_meV": 70}, "masses_of_one_band_and_valley_in_HSE06": {"electron": {"density_of_states": 0.22, "harmonic_mean": 0.22}, "hole": {"density_of_states": 5.0, "harmonic_mean": 4.4}}}, "notes_on_the_results": {"notes_with_values_in_HSE06_unless_they_name_another_method": ["The search for starts, in HSE06 or r²SCAN, met a state well under its own lowest Ga_In–v_In(+2), at this charge or another, in which the host had rearranged further or another defect had formed. That state wasn't taken as a start.", "The search for starts, in HSE06 or r²SCAN, met a state well under its own lowest Ga_In–v_In(+1), at this charge or another, in which the host had rearranged further or another defect had formed. That state wasn't taken as a start.", "In HSE06 and r²SCAN the carrier changes its orbital on the defect between the minima. The curves keep to one orbital, so barriers beyond that change are less sure.", "In r²SCAN an atom ended over 0.25 Å from its start, so the values are for another structure than HSE06's."]}, "run_times": ["HSE06 relaxation and search for lower electronic states in our DFT code, 3 runs (159 atoms): 35 to 42 s each on one H100.", "HSE06 in our DFT code: both charges' relaxations, the points of both curves, and the searches for lower electronic states (159 atoms): 361 s on one H100.", "HSE06 relaxation of the perfect supercell, and band edges in the primitive cell, in our DFT code (160 atoms): 18 s on one H200.", "HSE06 electron–phonon couplings with the band edges in our DFT code (159 atoms): 388 s on one H100.", "DD-r²SCAN in our DFT code: both charges' relaxations, the points of both curves, and the searches for lower electronic states (159 atoms): 395 s on one H100.", "DD-r²SCAN relaxation of the perfect supercell, and band edges in the primitive cell, in our DFT code (160 atoms): 17 s on one H100.", "HISS in our DFT code: both charges' relaxations, the points of both curves, and the searches for lower electronic states (159 atoms): 400 s on one H100.", "HISS relaxation of the perfect supercell, and band edges in the primitive cell, in our DFT code (160 atoms): 38 s on one H200.", "r²SCAN in our DFT code: both charges' relaxations, the points of both curves, and the searches for lower electronic states (159 atoms): 1,958 s on 32 vCPUs (AMD EPYC 9755).", "r²SCAN relaxation of the perfect supercell, and band edges in the primitive cell, in our DFT code (160 atoms): 28 s on 32 vCPUs (AMD EPYC)."]}